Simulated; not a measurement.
{"formula": "AgRhSe2", "space_group": "R-3m", "property": "band gap under pressure", "method": {"name": "r²SCAN, from cells of slightly less and more volume with the shape and atoms relaxed, at 0 K", "program": "dft", "known_error": "In our tests of r²SCAN on nine mostly stiff crystals without moments, the gap's dE/d ln V was on average 1.0 eV from the measured one and its dE/dP 7 meV per GPa, though a soft crystal's error per GPa can be many times that."}, "notes": ["The remaining notes are on the crystal's structure and ground state.", "r²SCAN puts Cu's and Ag's filled d levels too high, so such a compound's gap is typically 0.6 to 1.1 eV too narrow, and can close."], "caution": "Some of these results are doubtful; see the notes after them.", "structure": {"cell": {"a": 3.705, "c": 22.538}, "sites": [["Ag", "3a", 0, 0, 0], ["Rh", "3b", 0, 0, 0.5], ["Se", "6c", 0, 0, 0.1105]], "relaxed_in": "r²SCAN", "starting_structure": "a calculated one from the Alexandria database"}, "values": {"gap_slope_with_pressure_meV_per_GPa": -22.7, "gap_slope_with_log_volume_eV": 1.74, "least_direct_gap_slope_with_log_volume_eV": 0.6, "hydrostatic_bulk_modulus_GPa": 76.6}, "ground_state": {"method": "r²SCAN", "program": "dft", "energy_above_hull_meV_per_atom": 30, "band_gap_eV": 0.42, "magnetic_order": "none"}, "notes_on_the_results": {"notes": ["With 2% less and more volume (steps of 0.02 in ln V), and the shape and atoms relaxed, the pressure changes by +1.60 and −1.47 GPa, which is a bulk modulus of 76.6 GPa. Each 1% of volume changes a by 0.44% and c by 0.12%.", "The r²SCAN gap changes by −36 meV when squeezed and by +34 meV when stretched, so dE/d ln V is 1.74 eV and dE/dP is −22.7 meV per GPa.", "The least direct gap changes by −13 meV when squeezed and by +11 meV when stretched, so its dE/d ln V is 0.60 eV and its dE/dP is −7.8 meV per GPa.", "A slope of under 1 eV in the volume is within the method's error, so even its sign is unsure."]}, "run_times": {"this_property": ["r²SCAN relaxation in a fixed cell, 5 runs (4 atoms, 400 k-points): from 12 s (1 step) to 21 s (3 steps) on 4 vCPUs (Intel Xeon), summing to 79 s.", "r²SCAN single point with band energies, 3 runs (4 atoms, 338 k-points): from 12 s (bands at 40 k-points) to 13 s (bands at 51 k-points) on 4 vCPUs (Intel Xeon), summing to 37 s.", "Together these used 7.7 vCPU-minutes."]}}